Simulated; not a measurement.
{"formula": "Ca4Pd2N", "space_group": "I4/mmm", "property": "plasma frequency and Fermi velocity", "method": {"name": "r²SCAN", "program": "The DFT code and BoltzTraP2 26.3.1", "known_error": "In our tests on 28 metals, its plasma frequencies missed the measured ones by 13% in the median and were mostly too high, most of all in the magnets Fe and FeSn, at 1.7 and 2.6 times the measured."}, "notes": ["BoltzTraP2 interpolated the bands from 117 irreducible k-points. The sums over the Fermi surface are at 300 K, without spin–orbit coupling. The plasma frequency is Drude's, unscreened. All electrons are taken to have one mean free path λ, which isn't calculated. Correlations that make electrons heavier are left out."], "values": {"plasma_frequency_eV": 2.98, "rms_fermi_velocity_1e5_m_per_s": 4.09, "resistivity_times_mean_free_path_1e-16_ohm_m2": 26.7, "lowest_plasma_frequency_eV": 2.21, "highest_plasma_frequency_eV": 3.29, "resistivity_times_mean_free_path_along_best_axis_1e-16_ohm_m2": 22.5, "resistivity_times_mean_free_path_along_worst_axis_1e-16_ohm_m2": 42.4}, "structure": {"cell": {"a": 4.715, "c": 14.677}, "sites": [["Ca", "4c", 0, 0.5, 0], ["Ca", "4e", 0, 0, 0.1661], ["Pd", "4e", 0, 0, 0.3631], ["N", "2a", 0, 0, 0]], "relaxed_in": "r²SCAN", "starting_structure": "a calculated one from the Alexandria database"}, "ground_state": {"method": "r²SCAN", "program": "dft", "energy_above_hull_meV_per_atom": 108, "magnetic_order": "none"}, "notes_on_the_results": {"notes": ["The plasma frequency is 3.29 eV in the ab plane and 2.21 along c, with a root mean square of 2.98. On their own k-mesh, these sums have 0.47 states per eV and atom at the Fermi level.", "The resistivity times λ is 22.5 × 10⁻¹⁶ Ω m² in the ab plane and 42.4 along c, with a harmonic mean of 26.7."]}, "run_times": {"this_property": ["r²SCAN single point with band energies, 2 runs (7 atoms, 288 k-points): 7 s (bands at 60 k-points) and 7 s (bands at 117 k-points) on 4 vCPUs (AMD EPYC).", "r²SCAN single point with band energies (7 atoms, 288 k-points, bands at 320 k-points): 13 s on 16 vCPUs (AMD EPYC).", "BoltzTraP2, band interpolation and Boltzmann transport, 2 runs (7 atoms, 2 bands): 4 s (117 irreducible k-points) and 5 s (60 irreducible k-points) on 4 vCPUs (Intel Xeon).", "Together these used 5.0 vCPU-minutes."]}}